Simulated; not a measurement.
{"formula": "CaRh4Sb12", "space_group": "Im-3", "property": "optical response and colour of a metal", "method": {"name": "r²SCAN", "program": "dft", "known_error": "In our tests on 21 metals, its reflectance near 633 nm missed the measured one by 4 percentage points in the median, but by 19 to 28 in copper, TiN and AuAl₂, and in an earlier test by 38 in VN."}, "notes": ["The spectrum is that of independent particles, without local fields or spin–orbit coupling. The free electrons' damping isn't calculated, but taken as 0.1 eV. The transitions between bands are smeared by 0.1 eV, and their lifetimes, which would smooth peaks and dips, are left out.", "A reflectance is a flat surface's at normal incidence, and the colour is that of its mirror reflection in daylight. They and ε are means over polarisations. The film is free-standing and has that mean ε, and the sunlight is AM1.5G. The sphere is far smaller than the wavelength, and a value for a range is a mean over photon energy.", "The lowest plasmon is taken as the first energy at which ε₁ rises through zero with an ε₂ under 2, or under 5 if that zero is sharp. The strongest peak of energy loss can lie far higher. Over 8 eV ε₁ often grazes zero, so the plasmon can be many eV wide, and another zero could have counted. Its energy hasn't been tested against measurement."], "structure": {"cell": {"a": 9.382}, "sites": [["Ca", "2a", 0, 0, 0], ["Rh", "8c", 0.25, 0.25, 0.25], ["Sb", "24g", 0, 0.155, 0.3386]], "relaxed_in": "r²SCAN", "starting_structure": "a calculated one from the Alexandria database"}, "values": {"unscreened_plasma_energy_of_free_electrons_eV": 1.8, "lowest_plasmon_eV": 16.07, "interband_onset_eV": null, "reflectance_percent": {"450 nm": 59, "550 nm": 55, "633 nm": 54, "650 nm": 54}, "permittivity_at_633_nm": {"ε1": 18, "ε2": 28}, "interband_ε2": {"0.5 eV": 37, "0.75 eV": 21, "1 eV": 9.3, "1.25 eV": 6.5, "1.5 eV": 14, "2 eV": 28, "3 eV": 23, "5 eV": 8.1}, "colour_CIELAB": {"L*": 79, "a*": 1, "b*": -3, "C*": 3}, "sunlight_absorbed_by_an_opaque_piece_percent": 48, "daylight_through_a_10_nm_film_percent": 14, "absorption_of_a_small_sphere_in_water_um2_per_um3": {"400 to 700 nm": 8.2, "700 to 1350 nm": 2.3}, "mean_interband_ε2_from_800_to_2500_nm": 15}, "ground_state": {"method": "r²SCAN", "program": "dft", "energy_above_hull_meV_per_atom": 53, "magnetic_order": "none"}, "notes_on_the_results": {"notes": ["The mean ε₁ first rises through zero at 0.54 eV, but with an ε₂ of 37 that is too damped to count as a plasmon. The lowest zero that is sharp, or has little loss, is the plasmon at 16.07 eV.", "Up to 8 eV, the mean ε₂ of the transitions between bands has a local peak of 29 at 2.6 eV. It is already over 1 at 0.3 eV, the lowest energy that is looked at, so no onset is given. A clear window, in which it stays under 1 just above the plasmon, is looked for only where the plasmon lies under 5 eV.", "Between 0.5 and 5 eV, a small sphere of it in water absorbs with its most prominent peak at 0.86 eV, where its cross-section for each volume is 5.6 μm² per μm³ and ε is 3.1 + 13i. By 5 eV that cross-section has risen further, to 64. The sphere's plasmon needs ε₁ near −3.5 and a small ε₂."]}, "run_times": {"this_property": ["r²SCAN single point with independent-particle optics (17 atoms, 6×6×6 k-mesh, 271 bands, k·p interpolation between the k-points): 5.4 min on 4 vCPUs (Intel Xeon)."]}}